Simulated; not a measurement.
{"material": "amorphous SiO₂/largely crystalline HfO₂ with an oxide layer of 50% Nb and 50% Tb", "family": "dipole layers between amorphous silica and largely crystalline hafnia", "design": {"dopant": "Nb", "codopant": "Tb", "share": 50}, "added_cations_1e14_per_cm2": {"Nb": 3.63, "Tb": 3.63}, "method": "Learned potentials made this structure. NEP89 quenched the two films, and PET-MAD relaxed them, and then, with every mass set to 25 u, melted the middle of the stack at 5000 K, held it at 3200 K for 4.5 ps, cooled it to 1400 K in 9 ps and then to 100 K, and relaxed it. r²SCAN in our DFT code at 500 eV (PAW, Γ point, dipole correction) then relaxed it for up to 12 steps, towards 0.12 eV/Å. Atoms tagged 0 stayed where the potentials put them, and those tagged 2 moved as one body. The undoped stacks' and crystalline oxides' values were calculated beforehand in our DFT code, with the same PAW files. A threshold shift is the vacuum step of a blank, which is the same stack with a layer of HfO₂, less this stack's. The learned potential is poor for open 4f shells, so it melted Y in place of Tb, and only the DFT relaxation tells the two apart. There Tb is trivalent, with its 4f electrons held in the core, so their levels are left out of the gap.", "check_against_measurements": "This method missed its check: for six elements, differences between mean shifts were 0.32 V off, where 0.25 was allowed and predicting no change gives 0.44. That supports a large change's direction, and not its size. The other quantities are unchecked. No measured shift was compared for Nb. No measured shift was compared for Tb.", "limits": "There is no silicon channel, gate metal or fixed charge, and the layer was put at the interface by hand. The potentials have no explicit long-range electrostatics. PET-MAD's energies favour large dipoles more than r²SCAN's do, so it probably exaggerates differences between layers. The slab's free faces can set its gap. The melt's height is fixed by an assumed volume for each oxide, which the added thickness mostly repeats.", "note": "This is one small glass. Its step scatters from glass to glass by 0.6 to 1.2 V, depending on the layer, so only the mean of many is a prediction. A state's shares are as our DFT code divides it among the atoms, and another division would give other shares.", "caution": "Some of these results are doubtful; see the notes after them.", "zero_of_the_shifts": "The blank only adds HfO₂ to HfO₂, which should shift nothing, yet its vacuum step lies 0.26 ± 0.05 V from that of the stack with no layer, for an unknown cause. So the zero of these shifts is unsure by about that much, and those from the blank were mostly more negative than the measured ones. This layer's mean shift is negative from the blank and positive from the stack with no layer, so the calculation doesn't show which way it moves a threshold.", "threshold_shift_of_all_cells_V": {"mean": -0.138, "standard_error": 0.072, "cells": 128, "mean_from_the_stack_with_no_layer": 0.127}, "r2SCAN": {"vacuum_step_hafnia_less_silica_eV": 0.18, "slab_gap_eV": 2.88, "highest_filled_state_shares": {"O": 0.95, "Si": 0.0, "Hf": 0.05, "Tb": 0.0, "Nb": 0.0}, "lowest_empty_state_shares": {"O": 0.32, "Si": 0.02, "Hf": 0.01, "Tb": 0.01, "Nb": 0.64}, "threshold_shift_V": -1.806, "largest_force_left_eV_per_angstrom": 2.245, "dopants": {"Nb": {"effective_coordination_number": 4.49, "oxygen_bond_angstrom": 1.915, "share_of_its_oxygens_on_Si": 0.33, "share_of_its_oxygens_on_Hf": 0.5}, "Tb": {"effective_coordination_number": 5.48, "oxygen_bond_angstrom": 2.28, "share_of_its_oxygens_on_Si": 0.62, "share_of_its_oxygens_on_Hf": 0.5}}, "Si_O_Si_bridges": 39, "oxygens_on_one_Si": 18, "O_O_bonds": 0}, "structure_from_the_learned_potentials": {"cell_angstrom": [10.5, 10.5, 30.0], "elements": "O Si O O O O O O O O O O O Si Si Si O O Si Si O O O O Si Si O Si Si O Si O Si O O O O Si O Si Si O O O Si O O O O O Si O O O O O O O Si O Si O Si O O Si Si Si Si O O O O Hf O O O Hf O O O Hf O O Hf O O Hf Hf O O Hf O O O O Hf O O O O Hf Hf O Hf O Hf Hf O Hf O O O Hf O O Hf O O Hf O O O Hf Hf O Hf O O O O Hf Hf O O Hf O O O O O Hf O O O O Tb O O O O O O Nb O O Tb O O Tb O Nb Nb Tb O Nb O O", "tags": "100110001110111100110010000011100110110001111101011010011110000111001100121121222111221122211111122121222221211212221121221121112212211221112221111111111111111111111111", "positions_angstrom": [[10.19, 10.01, 12.45], [8.002, 7.991, 6.313], [7.133, 3.147, 7.684], [7.884, 6.556, 9.759], [0.283, 2.87, 14.334], [8.863, 3.274, 5.776], [6.727, 7.056, 5.926], [1.797, 2.548, 8.763], [8.285, 8.244, 12.618], [2.183, 4.638, 13.444], [0.302, 7.56, 11.684], [3.029, 1.208, 6.849], [6.757, 10.421, 11.825], [3.288, 9.951, 12.5], [5.025, 4.944, 14.69], [10.362, 5.884, 15.84], [7.755, 9.486, 5.651], [6.931, 1.698, 5.427], [5.333, 4.056, 11.687], [1.811, 7.7, 11.14], [6.109, 5.636, 8.059], [7.339, 0.576, 7.787], [10.497, 1.668, 10.614], [2.779, 5.827, 8.665], [5.842, 5.8, 6.472], [6.678, 1.872, 8.554], [9.803, 2.257, 8.232], [6.895, 0.259, 6.229], [2.831, 9.858, 9.47], [9.147, 6.899, 15.934], [0.651, 4.24, 13.429], [10.271, 7.116, 8.444], [10.006, 3.238, 6.913], [2.607, 8.428, 12.381], [5.622, 2.482, 11.987], [5.298, 10.439, 6.231], [6.582, 4.606, 10.675], [6.89, 1.487, 11.693], [10.113, 4.796, 7.359], [2.876, 5.554, 7.065], [8.895, 7.682, 9.102], [7.221, 1.92, 10.073], [8.225, 2.034, 12.45], [3.298, 10.457, 10.928], [9.576, 8.71, 11.788], [0.975, 0.484, 15.754], [8.03, 8.326, 7.898], [4.036, 4.253, 10.699], [1.516, 6.285, 6.48], [4.697, 9.817, 13.22], [2.37, 10.282, 15.13], [4.183, 9.732, 8.397], [6.728, 8.461, 14.954], [0.881, 2.665, 6.264], [4.234, 6.1, 6.341], [9.201, 8.819, 10.191], [2.477, 6.236, 11.166], [2.227, 8.379, 9.748], [3.565, 5.693, 10.092], [3.01, 3.944, 6.871], [10.464, 6.344, 7.02], [6.355, 4.455, 5.657], [4.367, 0.51, 7.434], [10.373, 4.2, 12.044], [1.462, 0.119, 8.927], [6.395, 5.9, 9.636], [2.219, 2.569, 7.183], [7.271, 3.165, 6.071], [0.617, 1.523, 9.186], [4.952, 6.565, 10.019], [9.401, 7.14, 6.014], [5.075, 1.674, 8.337], [4.262, 4.836, 20.575], [9.145, 10.141, 24.145], [4.097, 2.079, 20.908], [5.874, 1.175, 19.115], [5.645, 8.677, 22.752], [6.5, 5.248, 17.583], [2.145, 0.9, 22.565], [2.146, 3.425, 22.753], [7.396, 0.934, 24.521], [7.711, 8.635, 19.33], [4.85, 6.366, 18.144], [7.304, 7.373, 20.846], [7.394, 7.558, 23.041], [3.893, 6.185, 24.513], [5.264, 4.913, 13.054], [3.124, 6.868, 17.177], [2.145, 10.142, 24.146], [3.896, 8.993, 24.573], [9.143, 0.894, 22.562], [5.519, 3.255, 19.899], [3.118, 8.661, 17.927], [5.651, 7.459, 12.328], [0.485, 1.903, 17.964], [6.606, 4.975, 19.669], [3.997, 2.478, 16.632], [3.895, 0.935, 24.516], [2.145, 8.675, 22.754], [6.345, 5.224, 15.595], [5.646, 6.151, 22.56], [2.343, 5.358, 20.56], [3.895, 2.31, 23.046], [9.145, 3.42, 22.757], [5.645, 4.894, 24.142], [7.392, 3.744, 24.571], [3.894, 7.561, 23.043], [2.19, 1.551, 19.959], [7.394, 8.992, 24.568], [5.41, 0.05, 20.69], [1.94, 3.591, 19.906], [0.396, 3.742, 24.571], [1.344, 6.444, 16.176], [5.646, 10.143, 24.145], [9.147, 8.672, 22.753], [0.392, 6.183, 24.521], [8.882, 1.259, 20.54], [7.608, 10.145, 20.691], [9.148, 6.144, 22.56], [2.185, 8.507, 19.894], [2.139, 6.149, 22.563], [3.896, 3.744, 24.571], [7.37, 7.09, 17.858], [10.402, 10.386, 17.565], [0.394, 7.555, 23.047], [8.809, 0.786, 18.573], [5.498, 6.583, 20.288], [9.4, 8.738, 18.148], [0.396, 8.991, 24.573], [7.394, 6.186, 24.513], [4.973, 3.674, 17.979], [2.145, 4.893, 24.144], [7.394, 2.307, 23.047], [1.088, 10.15, 19.18], [3.702, 7.379, 20.911], [0.395, 2.306, 23.045], [5.645, 3.427, 22.751], [7.013, 9.688, 17.455], [2.176, 6.454, 18.886], [0.26, 1.844, 20.878], [5.648, 0.901, 22.564], [9.145, 4.892, 24.145], [0.393, 0.932, 24.517], [10.07, 4.521, 16.697], [3.453, 10.125, 20.389], [9.232, 9.7, 15.699], [9.102, 3.243, 10.784], [2.164, 3.398, 16.429], [3.969, 6.136, 15.222], [7.543, 3.347, 17.818], [10.489, 5.551, 14.248], [2.308, 0.254, 13.531], [7.344, 2.449, 20.895], [0.448, 2.87, 16.414], [8.97, 1.746, 16.041], [0.816, 7.508, 20.884], [2.24, 6.722, 14.017], [2.426, 8.677, 15.239], [5.618, 8.815, 19.526], [9.786, 0.865, 13.973], [4.484, 3.488, 15.036], [8.03, 8.41, 16.307], [7.533, 1.628, 17.273], [4.748, 10.148, 17.678], [3.604, 0.505, 15.876], [6.418, 8.807, 13.021], [3.279, 1.433, 18.284], [5.877, 1.434, 16.477]]}, "structure_after_r2SCAN": {"cell_angstrom": [10.5, 10.5, 30.0], "elements": "O Si O O O O O O O O O O O Si Si Si O O Si Si O O O O Si Si O Si Si O Si O Si O O O O Si O Si Si O O O Si O O O O O Si O O O O O O O Si O Si O Si O O Si Si Si Si O O O O Hf O O O Hf O O O Hf O O Hf O O Hf Hf O O Hf O O O O Hf O O O O Hf Hf O Hf O Hf Hf O Hf O O O Hf O O Hf O O Hf O O O Hf Hf O Hf O O O O Hf Hf O O Hf O O O O O Hf O O O O Tb O O O O O O Nb O O Tb O O Tb O Nb Nb Tb O Nb O O", "tags": "100110001110111100110010000011100110110001111101011010011110000111001100121121222111221122211111122121222221211212221121221121112212211221112221111111111111111111111111", "positions_angstrom": [[9.896, 9.796, 12.566], [8.002, 7.991, 6.313], [7.133, 3.147, 7.684], [7.934, 6.512, 9.727], [0.565, 3.082, 14.198], [8.863, 3.274, 5.776], [6.727, 7.056, 5.926], [1.797, 2.548, 8.763], [7.911, 7.997, 12.289], [2.516, 4.706, 13.233], [0.118, 7.508, 11.453], [3.029, 1.208, 6.849], [6.84, 10.444, 11.866], [3.144, 10.099, 12.271], [5.455, 5.01, 14.535], [10.705, 6.274, 15.414], [7.755, 9.486, 5.651], [6.931, 1.698, 5.427], [5.402, 4.06, 11.611], [1.641, 7.757, 11.026], [6.109, 5.636, 8.059], [7.339, 0.576, 7.787], [10.53, 1.576, 10.596], [2.779, 5.827, 8.665], [5.842, 5.8, 6.472], [6.678, 1.872, 8.554], [9.803, 2.257, 8.232], [6.895, 0.259, 6.229], [2.712, 9.861, 9.314], [9.535, 7.373, 15.441], [0.965, 4.386, 13.212], [10.271, 7.116, 8.444], [10.006, 3.238, 6.913], [2.374, 8.628, 12.205], [5.675, 2.501, 11.938], [5.298, 10.439, 6.231], [6.619, 4.546, 10.545], [6.97, 1.512, 11.689], [10.113, 4.796, 7.359], [2.876, 5.554, 7.065], [8.895, 7.682, 9.102], [7.266, 1.902, 10.05], [8.316, 2.126, 12.398], [3.073, 10.611, 10.718], [9.331, 8.6, 11.725], [1.273, 0.367, 15.666], [8.03, 8.326, 7.898], [4.071, 4.31, 10.673], [1.516, 6.285, 6.48], [4.624, 10.058, 12.84], [2.69, 10.386, 14.98], [4.183, 9.732, 8.397], [6.786, 8.782, 14.772], [0.881, 2.665, 6.264], [4.234, 6.1, 6.341], [9.081, 8.889, 10.13], [2.525, 6.39, 11.14], [2.118, 8.39, 9.617], [3.603, 5.758, 10.089], [3.01, 3.944, 6.871], [10.464, 6.344, 7.02], [6.355, 4.455, 5.657], [4.367, 0.51, 7.434], [10.701, 4.19, 11.816], [1.361, 0.1, 8.7], [6.438, 5.893, 9.617], [2.219, 2.569, 7.183], [7.271, 3.165, 6.071], [0.603, 1.502, 9.141], [5.029, 6.614, 10.08], [9.401, 7.14, 6.014], [5.075, 1.674, 8.337], [4.487, 5.198, 20.261], [9.363, 10.51, 23.853], [4.339, 2.427, 20.614], [6.126, 1.509, 18.827], [5.863, 9.046, 22.46], [6.744, 5.568, 17.326], [2.363, 1.269, 22.273], [2.364, 3.795, 22.461], [7.613, 1.304, 24.229], [7.958, 9.026, 19.083], [5.139, 6.767, 17.848], [7.539, 7.713, 20.54], [7.612, 7.928, 22.749], [4.111, 6.554, 24.221], [5.538, 5.057, 12.864], [3.365, 7.242, 16.883], [2.363, 10.512, 23.854], [4.114, 9.362, 24.281], [9.361, 1.264, 22.27], [5.737, 3.598, 19.599], [3.28, 9.022, 17.715], [4.938, 7.569, 12.876], [0.7, 2.25, 17.72], [6.836, 5.318, 19.367], [4.144, 2.771, 16.396], [4.113, 1.304, 24.224], [2.363, 9.045, 22.462], [6.835, 5.307, 15.316], [5.864, 6.521, 22.268], [2.556, 5.696, 20.254], [4.113, 2.679, 22.754], [9.363, 3.79, 22.465], [5.863, 5.263, 23.85], [7.61, 4.114, 24.279], [4.111, 7.93, 22.751], [2.415, 1.877, 19.719], [7.612, 9.362, 24.276], [5.65, 0.407, 20.428], [2.204, 3.925, 19.593], [0.614, 4.111, 24.279], [1.72, 6.737, 15.717], [5.864, 10.513, 23.853], [9.364, 9.041, 22.461], [0.61, 6.552, 24.229], [9.111, 1.65, 20.27], [7.833, 10.5, 20.449], [9.366, 6.514, 22.268], [2.423, 8.855, 19.655], [2.357, 6.518, 22.271], [4.114, 4.113, 24.279], [7.687, 7.38, 17.504], [10.65, 10.696, 17.39], [0.612, 7.924, 22.755], [9.01, 1.055, 18.35], [5.716, 6.94, 20.0], [9.638, 9.026, 17.85], [0.614, 9.361, 24.281], [7.612, 6.555, 24.221], [5.178, 4.017, 17.669], [2.362, 5.262, 23.852], [7.612, 2.677, 22.755], [1.271, 10.519, 19.048], [3.929, 7.73, 20.627], [0.613, 2.676, 22.753], [5.863, 3.796, 22.459], [7.257, 9.991, 17.205], [2.425, 6.764, 18.566], [0.481, 2.249, 20.597], [5.866, 1.27, 22.272], [9.363, 5.261, 23.853], [0.611, 1.302, 24.225], [10.294, 5.037, 16.446], [3.702, 10.467, 20.143], [9.33, 10.097, 15.487], [9.21, 3.275, 10.741], [2.346, 3.698, 16.172], [4.402, 6.126, 15.194], [7.754, 3.612, 17.586], [10.774, 5.732, 13.883], [2.258, 0.378, 13.412], [7.556, 2.816, 20.607], [0.557, 3.328, 16.234], [9.3, 2.092, 15.852], [1.034, 7.833, 20.585], [3.06, 6.796, 13.606], [3.109, 8.815, 15.058], [5.869, 9.15, 19.258], [10.139, 0.946, 13.858], [4.883, 3.547, 14.753], [8.27, 8.692, 16.069], [7.75, 1.899, 17.026], [4.982, 10.441, 17.426], [3.856, 0.811, 15.578], [6.235, 8.83, 12.986], [3.502, 1.697, 18.029], [6.104, 1.71, 16.258]]}, "notes_on_the_results": {"known_limit": "Where our DFT code holds a lanthanide's 4f shell in the core, it uses pslibrary's PAW files with an added f projector. That projector was set by agreement with VASP, so a repeat in VASP isn't wholly independent. "}, "run_times": ["melt and quench of 2 cells with the learned potential PET-MAD, 64 runs (168 atoms): 2,110 to 5,756 s each on 4 vCPUs (AMD EPYC, Intel Xeon).", "r²SCAN relaxation in our DFT code, 128 runs (168 atoms): 141 to 1,227 s each on 16 vCPUs (AMD EPYC, Intel Xeon).", "HSE06 single point in our DFT code, 4 runs (168 atoms): 643 to 1,823 s each on 16 vCPUs (AMD EPYC, Intel Xeon)."]}